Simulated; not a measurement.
{"formula": "Cd3Se2S", "space_group": "Cc", "property": "point defect", "of": {"defect": "interstitial S"}, "method": {"name": "r²SCAN+rVV10 supercell at one k-point, searched from several starting structures in PBEsol, corrected for its size, and set against HSE06's band edges", "program": "VASP 6.6.1, with our DFT code for the band edges and the permittivity, and pydefect 0.10.1 for the correction", "known_error": "This sort of defect wasn't checked systematically, but donors' levels deeper than 0.1 eV were 0.4 eV from measured ones on average, and anion vacancies' 0.6 eV; formation energies were 0.5 eV off for Schottky and Frenkel pairs, nearly all in halides, and a like calculation of neutral oxygen vacancies was 0.8 eV off."}, "notes": ["Charges from +2 to −2 were calculated, in a supercell of 48 atoms whose images lie 11.2 Å apart. There, at one mean-value k-point, away from Γ, VASP relaxed 16 defect structures with PBEsol, and then, with r²SCAN+rVV10, the best at each charge that the defect held. A relaxation stops, often at its first step in the second functional, once it is predicted to gain under 4 meV more in the first or 8 meV in the second, and that gain is counted. One that runs out of steps may have up to 50 meV left. The size correction (after Kumagai and Oba) uses a static permittivity of 9.6.", "Each charge's spin was chosen in PBEsol, at a k-point that splits degenerate levels, so a higher one may be the true one. Only its likeliest places were calculated, so a lower one may have been missed. Only the nearest neighbours are listed, so longer bonds may be left out.", "The remaining notes are on the crystal's structure and ground state.", "The gap in r²SCAN+rVV10 is typically 20 to 30% too narrow, by our tests."], "structure": {"cell": {"a": 7.366, "b": 12.766, "c": 7.362, "beta": 109.42}, "sites": [["Cd", "4a", 0, 0.0779, 0], ["Cd", "4a", 0.0025, 0.2439, 0.5121], ["Cd", "4a", 0.0154, 0.4163, 0.0131], ["Se", "4a", 0.3802, 0.084, 0.1332], ["Se", "4a", 0.3814, 0.2524, 0.6327], ["S", "4a", 0.3809, 0.4185, 0.1338]], "relaxed_in": "r²SCAN+rVV10", "starting_structure": "a calculated one from the Alexandria database"}, "values": {"host_band_gap_eV": 1.69, "stable_charges": [1, 0], "transition_levels": [{"charges": "+1/0", "above_valence_band_eV": 0.4, "below_conduction_band_eV": 1.29}], "formation_energy_with_fermi_level_at_valence_band_top_eV": {"+2": 1.44, "+1": 1.3, "0": 1.7, "-1": 4.29, "-2": 6.06}, "formation_energy_with_fermi_level_in_mid_gap_eV": 1.7, "growth_for_these_energies": {"favours_the_defect": "most", "chemical_potentials_from_elements_at_0_K_eV": {"S": -0.12}, "in_equilibrium_with": ["elemental Se", "solid CdS from the Materials Project"]}, "opposite_growth": {"chemical_potentials_from_elements_at_0_K_eV": {"S": -1.57}, "in_equilibrium_with": ["elemental Cd", "solid CdSe from the Materials Project"], "adds_to_formation_energy_eV": 1.45}, "unpaired_electrons": {"+1": 1, "0": 0}, "capture_of_a_carrier": {"charge_before": 1, "captures": "electron", "zero_phonon_line_eV": 1.29, "relaxation_energy_eV": 0.29, "mean_phonon_energy_meV": 25, "huang_rhys_factor": 11.6, "classical_barrier_to_nonradiative_capture_eV": 0.84, "emission_peak_if_radiative_eV": 1.0, "emission_width_at_300_K_eV": 0.3}}, "ground_state": {"method": "r²SCAN+rVV10", "program": "our DFT code", "energy_above_hull_meV_per_atom": 3, "magnetic_order": "none"}, "notes_on_the_results": {"notes": ["Aligned by the mean electrostatic potential, HSE06's valence-band top lies 0.29 eV below r²SCAN+rVV10's, and its conduction-band bottom 0.25 eV above r²SCAN+rVV10's, whose gap is 1.14 eV with the supercell's settings. Unless it is said below, a deep level stays put while those edges move, so its depth changes by that edge's shift.", "At a charge of 0, it has 1 Se at 2.30 Å and 3 Cd at 2.52 to 2.68 Å, and one Se atom has moved 1.4 Å away from it. At a charge of +1, with one unpaired electron and 77% of the atoms' spin on one Se and one S, it has 1 Se at 2.21 Å and 1 Cd at 2.59 Å, and one Se atom has moved 1.4 Å away from it.", "At a charge of +2 it or the atoms near it can rearrange, but the best such structure that was found misses being stable by 0.13 eV where it comes nearest: it has 3 Se at 2.37 to 2.68 Å and 1 Cd at 2.84 Å.", "These energies put the crystal 3 meV per atom above its competing phases of other formulas, which is within the functional's error, so it is taken as level with them, which narrows the chemical potentials' range or fixes them. From its element at 0 K, whatever else that would form, it costs 0.12 eV less.", "At a charge of +1 the defect can capture an electron from the conduction-band bottom, which frees 1.29 eV. The atoms then move, by 3.1 amu^½ Å in mass-weighted distance, and give 0.29 eV to phonons, so the emission peaks at 1.00 eV. Of that relaxation, 0.11 eV is the correction for the cell's size, mostly for the ions' polarisation beyond it. The motion and its forces are only those within the cell. By the forces that set off that motion, the phonons' mean energy is 25 meV, and so the Huang–Rhys factor is 12. That makes the band 0.20 eV wide at half its height in the cold, and 0.30 eV at 300 K. The two states' parabolas cross 0.84 eV up, which is the classical barrier to capture without light. Any error in HSE06's gap passes into these energies. Stiff modes rule the phonons' mean energy, so the Huang–Rhys factor is a lower bound. In our tests in GaN, this method's emission peaks were 0.15 to 0.9 eV too low."]}, "run_times": {"this_property": ["Our DFT code, r²SCAN single point, 2 runs (12 atoms): 14 s (3×3×3 k-mesh) and 37 s (5×5×5 k-mesh) on 4 vCPUs (AMD EPYC).", "Our DFT code, r²SCAN single point with band energies (12 atoms, 3×3×3 k-mesh, bands at 78 k-points): 16 s on 16 vCPUs (AMD EPYC).", "Our DFT code, r²SCAN single point with band energies, 2 runs (12 atoms): 17 s (4×4×4 k-mesh, bands at 4 k-points) and 18 s (3×3×3 k-mesh, bands at 11 k-points) on 4 vCPUs (AMD EPYC).", "Our DFT code, HSE06 single point with band energies (12 atoms, 60 k-points, bands at 1 k-point): 3.4 min on 16 vCPUs (AMD EPYC).", "Our DFT code, r²SCAN DFPT Γ-point phonons, permittivity and Born charges with their ground state (12 atoms, 80 k-points, 6×6×6 k-mesh for the density and further k-points of its own for the field's response): 5.8 min on 16 vCPUs (AMD EPYC).", "pydefect, finite-size charge corrections, 16 runs: 1 to 3 s each on 4 vCPUs, summing to 35 s.", "Its runs, timed or not, include those on the perfect crystal, and any on an element, but not those behind its hull of competing phases."]}}